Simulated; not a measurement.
{"formula": "BaLaCuO3", "space_group": "Cmcm", "property": "surface energy and band edges", "of": {"face": "(1 0 0)", "termination": "BaLaCuO3, with BaLaCuO3 at 1.98 Å beneath it as cut"}, "method": {"name": "r²SCAN on a slab, with HSE06 for the band edges that are marked so", "program": "dft", "known_error": "In our tests on ten faces, ionisation energies were on average 0.4 eV off in HSE06 and 0.8 in r²SCAN, and up to 1.1 and 1.7 too low (MgO), and seven faces' affinities 0.3 and 0.4 eV off on average, and up to 0.9 and 1.2; the surface energy is untested."}, "notes": ["The band edges are the crystal's own, and leave out the face's states in the gap.", "The slab is bare and stoichiometric. A learned potential (PET-OMat) chose its cut and starting positions, from which r²SCAN relaxed it, with its middle held. A reconstruction may have been missed.", "The remaining notes are on the crystal's structure and ground state.", "r²SCAN binds monovalent Cu in oxides too weakly against divalent Cu and the metal, by about 0.1 eV for each Cu atom in our test against measurement. So it makes Cu₂O unstable against CuO and Cu, though the real one is stable.", "r²SCAN puts Cu's and Ag's filled d levels too high, so such a compound's gap is typically 0.8 to 1.5 eV too narrow, and can close."], "caution": "Some of these results are doubtful; see the notes after them.", "structure": {"cell": {"a": 3.969, "b": 13.533, "c": 8.491}, "sites": [["Ba", "4c", 0, 0.3051, 0.25], ["La", "4a", 0, 0, 0], ["Cu", "4c", 0, 0.6123, 0.25], ["O", "4c", 0, 0.9215, 0.25], ["O", "8f", 0, 0.3862, 0.5395]], "relaxed_in": "r²SCAN", "starting_structure": "a calculated one from the Alexandria database", "slab": {"atoms": 108, "thickness_A": 17.9, "surface_cell": {"a": 8.49, "b": 13.53, "gamma": 90.0}}}, "values": {"surface_energy_J_per_m2": 0.79, "ionisation_energy_eV": 3.48, "electron_affinity_eV": 0.86, "ionisation_energy_hse06_eV": 4.34, "electron_affinity_hse06_eV": 0.56, "gap_at_face_eV": 1.4, "filled_surface_states_above_valence_top_eV": 0.68, "empty_surface_states_below_conduction_bottom_eV": 0.53, "tensile_surface_stress_averaged_over_directions_N_per_m": 0.4, "outer_atoms_move_out_from_slab_middle_A": {"Ba": 0.21, "La": -0.23, "Cu": -0.08, "O": {"least": -0.28, "greatest": 0.1}}}, "ground_state": {"method": "r²SCAN", "program": "dft", "energy_above_hull_meV_per_atom": 41, "magnetic_order": "none"}, "notes_on_the_results": {"notes": ["The lowest of the face's empty states lies only 1.39 eV under the vacuum level, and so may reach well outside the face.", "The cut breaks 7.0 La–O (2.53 Å) and 3.5 Ba–O (2.53 Å) bonds per nm², besides 7.0 La–Cu (3.28 Å) contacts, for the two new faces together."]}, "run_times": {"this_property": ["The learned potential PET-OMat, first guess at the structure, which DFT may not use (12 atoms): 8 s on 4 vCPUs (Intel Xeon).", "The learned potential PET-OMat, screening and relaxations of candidate slabs, 3 runs (at most 128 atoms): from 65 s (1 face) to 8.6 min (14 faces) on 16 vCPUs (AMD EPYC), summing to 13 min.", "r²SCAN relaxation in a fixed cell, 6 runs (cell with vacuum): from 15 s (24 atoms, 10 k-points, 7 steps) to 77 s (108 atoms, 4 k-points, 7 steps) on 16 vCPUs, summing to 4.0 min.", "r²SCAN single point, 7 runs: from 9 s (12 atoms, 81 k-points) to 54 s (72 atoms, 2 k-points, cell with vacuum) on 4 vCPUs, summing to 3.7 min.", "r²SCAN single point, 5 runs (cell with vacuum): from 10 s (36 atoms, 18 k-points) to 35 s (108 atoms, 6 k-points) on 16 vCPUs (AMD EPYC), summing to 2.1 min.", "r²SCAN single point with band energies, 3 runs (cell with vacuum): from 42 s (36 atoms, 18 k-points, bands at 26 k-points) to 1.9 min (72 atoms, 9 k-points, bands at 14 k-points) on 16 vCPUs, summing to 4.4 min.", "r²SCAN single point with band energies (12 atoms, 48 k-points, bands at 1 k-point): 18 s on 4 vCPUs (Intel Xeon).", "HSE06 single point with band energies (12 atoms, 48 k-points, bands at 2 k-points): 30 s on 16 vCPUs (AMD EPYC).", "HSE06 single point, 3 runs (cell with vacuum): from 37 s (24 atoms, 8 k-points) to 3.5 min (48 atoms, 4 k-points) on 16 vCPUs, summing to 5.6 min.", "Together these used 8.1 vCPU-hours.", "These runs were for 3 cuts of its faces together."]}}